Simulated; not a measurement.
{"subject": "A step of wet etching: the Si–B bond of Si(OH)₃–BH₃⁻, attacked in water by OH⁻, with 3 further water molecules", "context": "The cluster is a free molecule that stands for one site of boron-doped silicon, with no lattice to hold it. The etchant is met in TMAH, KOH and ammonia baths. Clusters and etchants are crossed systematically, so this needn't be a workable etch, and one step's rate isn't a film's etch rate.", "cluster_smiles": "O[Si:1](O)(O)[BH3-:2]", "etchant_smiles": "[OH-:3]", "numbered_atoms": "1 is the centre, 2 leaves it, and 3 or an atom like it attacks. Protons on N, O, S and halogens are free to move, so the names are of the starting forms.", "total_charge": -2, "method": {"search": "A learned potential (OrbMol-v2), with a correction for the solvent that we fitted to DFT, searched at random for the complexes, intermediates and saddles, with protons passing directly or by way of the other molecules. It kept only paths on which the named etchant breaks the named bond, though a water may bind the centre too, and which leave the cluster's other bonds whole. So an attack by another of the molecules, on another bond or on a capping group may be faster. Most of that search ran on a quicker network that we taught to copy the potential, which then refined the lowest. All structures are closed shells, so no path by way of radicals, or of the solid's own electrons and holes, was searched.", "structures_and_vibrations": "B3LYP-D4 in PySCF, in a C-PCM continuum of water with SMD's radii (but at least 2 Å for metals), then converged the lowest candidates, followed each saddle downhill to both its ends by relaxations in short steps, and gave the vibrations, by differences of its forces. Its basis is def2-SVP on H to F, and def2-TZVP on heavier atoms without the main groups' f functions, with diffuse functions on N, chalcogens and halogens. Every structure, vibration and energy here is from DFT or beyond. ", "energies": "Final energies are single points by PySCF, in the def2-TZVPD basis with density fitting, in SMD's continuum of water at 25 °C, with SMD18's radii for Br and I and at least 2 Å for each metal. Elements past Kr have def2's scalar-relativistic core potentials, and there is no other relativity, no spin–orbit coupling and no counterpoise correction. The second continuum is C-PCM, with 1.2 times the van der Waals radii (1.32 Å for H, and at least 2.4 Å for metals) and no surface tensions. The values in a vacuum are on the same structures. There most ions with two or more negative charges don't bind their last electrons, which only the basis holds in. CCSD(T) is a composite estimate of its basis limit in a vacuum, with ωB97M-V's solvation energy added: Hartree–Fock in quadruple zeta, MP2's correlation extrapolated from triple and quadruple zeta (both by PySCF), and Psi4's DLPNO-CCSD(T) less its local MP2 in triple zeta, with its normal cut-offs, but for a tight one on pairs and looser ones on triples. The bases are jun-cc-pV(n+d)Z for H, B to F and Al to Cl, cc-pwCVnZ for the d block, and aug-cc-pwCVnZ less its highest diffuse shell for the heavier p block, with core potentials from Cu on. The d block's outer cores and the heavier p block's d shells are correlated, and other cores are frozen. On 14 small reactions of ours, the local approximation was 0.014 eV (0.6% of their mean size) from canonical CCSD(T) on average, and at most 0.04 eV (3%), and bound every complex a little too weakly.", "charges_and_bond_orders": "Charges, Wiberg's bond orders (both in intrinsic atomic orbitals) and frontier levels are ωB97M-V's in SMD. Atoms are numbered by their lines in that point's own structure, and angles are in degrees.", "free_energies": "A free energy adds to each method's energy the zero-point and thermal terms of a rigid rotor and harmonic oscillator, with Grimme's free-rotor entropy for soft modes, at 1 mol/L. Each state is the lowest arrangement that was found for it, with no symmetry number or entropy of conformers, so values are for one bond. Changes of conformer and of hydrogen bonds, the moves of protons away from an intermediate's centre or within the reactants' and products' complexes, and a metal's uptake of water are all taken to be fast.", "barriers_and_rates": "The barrier is the largest rise in free energy along the path, from the separate reactants, their complex, or any intermediate that is reached before that rise's top. B3LYP-D4, with estimated thermal terms, judges which minima off the path are so reached. But where such a minimum seemed deep enough to raise the barrier, and its way in lay within about 30 kJ/mol of that top, ωB97M-V at 25 °C settles it for all methods. Every method's barrier is along the path that is lowest by ωB97M-V, which needn't be its own lowest. Rates are Eyring's, with no tunnelling or recrossing. The continuum is that of pure water at 25 °C at every temperature, which is a rough stand-in for a hot or concentrated bath, and its own entropy is counted in the energy. Bringing molecules together costs a gas's entropy here, so a barrier from the separate reactants probably grows too fast with temperature, by roughly 15 kJ/mol in 100 K, and these rates give no reliable activation energy."}, "known_errors": "These calculations missed their check against measurements, in every method. On 31 measured rates of molecules in water, ωB97M-V's barriers are 13 kJ/mol (17%) off on average, which is over a hundredfold in rate. It orders 49 of 53 clearly different pairs of molecules' rates rightly, but its differences are about as far off as the measured ones are large. Against 19 etch rates of Si, Ge and their compounds, each taken as one site's barrier, it's 27 kJ/mol (30%) off, and orders only 16 of 21 clear pairs rightly, so it doesn't predict selectivities. Its 22 activation energies are 30 kJ/mol (51%) too low on average. No molecule tested an oxidation, fluoride's attack on Si, or any bond of Si or Ge but Si–O, and nothing tested HfO₂, ZrO₂, a low-k film or any III–V compound but AlN. Water's own path also runs in such a bath, so a barrier above water's doesn't mean that this etchant slows the step. In our own tests, three new searches in place of the one, with an earlier and less thorough way of following them up, moved 102 barriers by 4 kJ/mol (6%) on average, 13 of them by over 10, and by at most 26. Converging and vibrating the structures again in a triple-zeta basis on every atom moved 21 smaller cases' barriers by 1.2 kJ/mol (1.4%) on average, and by at most 4. The forces leave out the grid's response. Adding it, on a finer grid, moved 34 structures' free energies by 0.3 kJ/mol on average (0.4% of a typical barrier), and by at most 3.", "separate_reactants": {"about": "The zero of every level is the cluster alone at 1 mol/L, and the etchant together with its waters at 1 mol/L, each in the continuum.", "cluster": {"centre": "Si2", "centre's_charge": 1.61, "centre's_neighbours": [{"atoms": "Si2–B1", "group": "BH₃, which leaves", "length_ang": 1.974, "bond_order": 0.97, "charge": -0.82}, {"atoms": "Si2–O3", "group": "OH", "length_ang": 1.688, "bond_order": 0.71, "charge": -0.93, "hydrogen_bonds_accepted": 0, "angle_from_the_leaving_atom": 111}, {"atoms": "Si2–O4", "group": "OH", "length_ang": 1.681, "bond_order": 0.72, "charge": -0.93, "hydrogen_bonds_accepted": 0, "angle_from_the_leaving_atom": 114}, {"atoms": "Si2–O5", "group": "OH", "length_ang": 1.693, "bond_order": 0.69, "charge": -0.94, "hydrogen_bonds_accepted": 0, "angle_from_the_leaving_atom": 118}], "highest_filled_eV": -9.027, "lowest_empty_eV": 0.814}, "etchant_with_its_waters": {"molecules": "OH⁻ + 3 H₂O", "highest_filled_eV": -9.85}}, "mechanism": "dissociative: the bond breaks before the new group binds", "lowest_path_found": [{"point": "the reactants' complex", "molecules": "BSiH₅O₃²⁻ + 4 H₂O", "free_energy_at_25_C_kJ_per_mol": {"ωB97M-V": 13.5, "PBE0-D3(BJ)": 12.9, "r²SCAN-D4": 7.1, "LC-ωPBE-D3(BJ)": 16.5, "CCSD(T)": 13.4, "ωB97M-V in C-PCM": 16.5}, "energy_without_thermal_terms_by_ωB97M-V_kJ_per_mol": -49.8, "centre": "Si2", "centre's_charge": 1.56, "centre's_neighbours": [{"atoms": "Si2–B5", "group": "BH₃, which leaves", "length_ang": 1.989, "bond_order": 0.96, "charge": -0.85}, {"atoms": "Si2–O1", "group": "O", "length_ang": 1.626, "bond_order": 0.87, "charge": -1.03, "hydrogen_bonds_accepted": 3, "angle_from_the_leaving_atom": 119}, {"atoms": "Si2–O3", "group": "OH", "length_ang": 1.708, "bond_order": 0.68, "charge": -0.94, "hydrogen_bonds_accepted": 0, "angle_from_the_leaving_atom": 109}, {"atoms": "Si2–O4", "group": "OH", "length_ang": 1.724, "bond_order": 0.63, "charge": -0.9, "hydrogen_bonds_accepted": 1, "angle_from_the_leaving_atom": 113}]}, {"point": "saddle 1", "what": "Between the two ends of its descents, Si2–B5 breaks, H11 moves from O3 to O9 and H21 moves from O9 to B5.", "unstable_mode_per_cm": "1379i", "that_mode_mostly_changes": ["O9–H21", "B5–H21"], "free_energy_at_25_C_kJ_per_mol": {"ωB97M-V": 138.3, "PBE0-D3(BJ)": 125.6, "r²SCAN-D4": 106.6, "LC-ωPBE-D3(BJ)": 138.6, "CCSD(T)": 140.3, "ωB97M-V in C-PCM": 138.4}, "energy_without_thermal_terms_by_ωB97M-V_kJ_per_mol": 72.2, "centre": "Si2", "centre's_charge": 1.71, "centre's_neighbours": [{"atoms": "Si2–B5", "group": "BH₄, which leaves", "length_ang": 2.081, "bond_order": 0.58, "charge": -0.75}, {"atoms": "Si2–O1", "group": "OH", "length_ang": 1.679, "bond_order": 0.68, "charge": -0.93, "hydrogen_bonds_accepted": 0, "angle_from_the_leaving_atom": 104}, {"atoms": "Si2–O3", "group": "OH", "length_ang": 1.681, "bond_order": 0.7, "charge": -0.96, "hydrogen_bonds_accepted": 0, "angle_from_the_leaving_atom": 114}, {"atoms": "Si2–O4", "group": "O", "length_ang": 1.593, "bond_order": 0.96, "charge": -1.1, "hydrogen_bonds_accepted": 2, "angle_from_the_leaving_atom": 113}], "other_changing_bonds": [{"atoms": "B5–H21", "length_ang": 1.459, "bond_order": 0.46}, {"atoms": "O9–H21", "length_ang": 1.428, "bond_order": 0.26}]}, {"point": "intermediate 1", "what": "an intermediate with the bond broken and nothing in its place", "molecules": "SiHO₃⁻ + BH₄⁻ + 4 H₂O", "free_energy_at_25_C_kJ_per_mol": {"ωB97M-V": 30.1, "PBE0-D3(BJ)": 33.3, "r²SCAN-D4": 15.0, "LC-ωPBE-D3(BJ)": 42.6, "CCSD(T)": 27.7, "ωB97M-V in C-PCM": 32.5}, "energy_without_thermal_terms_by_ωB97M-V_kJ_per_mol": -36.2, "centre": "Si2", "centre's_charge": 1.8, "centre's_neighbours": [{"atoms": "Si2–B5", "group": "BH₄, which leaves", "length_ang": 2.726, "bond_order": 0.13, "charge": -0.37}, {"atoms": "Si2–O1", "group": "OH", "length_ang": 1.65, "bond_order": 0.73, "charge": -0.94, "hydrogen_bonds_accepted": 0, "angle_from_the_leaving_atom": 92}, {"atoms": "Si2–O3", "group": "O", "length_ang": 1.586, "bond_order": 0.96, "charge": -1.07, "hydrogen_bonds_accepted": 2, "angle_from_the_leaving_atom": 94}, {"atoms": "Si2–O4", "group": "O", "length_ang": 1.575, "bond_order": 1.06, "charge": -1.15, "hydrogen_bonds_accepted": 1, "angle_from_the_leaving_atom": 117}], "imaginary_modes_counted_as_real_per_cm": ["54i", "13i"]}, {"point": "saddle 2", "what": "Between the two ends of its descents, Si2–O7 forms.", "unstable_mode_per_cm": "182i", "that_mode_mostly_changes": ["Si2–O7"], "free_energy_at_25_C_kJ_per_mol": {"ωB97M-V": 58.1, "PBE0-D3(BJ)": 67.4, "r²SCAN-D4": 47.1, "LC-ωPBE-D3(BJ)": 74.9, "CCSD(T)": 61.4, "ωB97M-V in C-PCM": 61.9}, "energy_without_thermal_terms_by_ωB97M-V_kJ_per_mol": -7.1, "centre": "Si2", "centre's_charge": 1.79, "centre's_neighbours": [{"atoms": "Si2–B5", "group": "BH₄, which leaves", "length_ang": 2.926, "bond_order": 0.1, "charge": -0.43}, {"atoms": "Si2–O1", "group": "OH", "length_ang": 1.665, "bond_order": 0.7, "charge": -0.93, "hydrogen_bonds_accepted": 0, "angle_from_the_leaving_atom": 78}, {"atoms": "Si2–O3", "group": "O", "length_ang": 1.574, "bond_order": 1.05, "charge": -1.13, "hydrogen_bonds_accepted": 1, "angle_from_the_leaving_atom": 98}, {"atoms": "Si2–O4", "group": "O", "length_ang": 1.583, "bond_order": 0.98, "charge": -1.08, "hydrogen_bonds_accepted": 2, "angle_from_the_leaving_atom": 102}, {"atoms": "Si2–O7", "group": "OH₂", "length_ang": 2.473, "bond_order": 0.15, "charge": -0.77, "hydrogen_bonds_accepted": 0, "angle_from_the_leaving_atom": 160}]}, {"point": "the products' complex", "molecules": "SiH₃O₄⁻ + BH₄⁻ + 3 H₂O", "free_energy_at_25_C_kJ_per_mol": {"ωB97M-V": -105.0, "PBE0-D3(BJ)": -93.7, "r²SCAN-D4": -111.2, "LC-ωPBE-D3(BJ)": -91.5, "CCSD(T)": -104.8, "ωB97M-V in C-PCM": -105.4}, "energy_without_thermal_terms_by_ωB97M-V_kJ_per_mol": -176.5, "centre": "Si2", "centre's_charge": 1.87, "centre's_neighbours": [{"atoms": "Si2–B5", "group": "BH₄, which leaves", "length_ang": 4.251, "bond_order": 0, "charge": -0.58}, {"atoms": "Si2–O1", "group": "OH", "length_ang": 1.657, "bond_order": 0.71, "charge": -0.96, "hydrogen_bonds_accepted": 0}, {"atoms": "Si2–O3", "group": "OH", "length_ang": 1.662, "bond_order": 0.7, "charge": -0.93, "hydrogen_bonds_accepted": 0}, {"atoms": "Si2–O4", "group": "O", "length_ang": 1.588, "bond_order": 0.97, "charge": -1.1, "hydrogen_bonds_accepted": 2}, {"atoms": "Si2–O6", "group": "OH", "length_ang": 1.665, "bond_order": 0.69, "charge": -0.94, "hydrogen_bonds_accepted": 0}]}], "barrier": {"at_25_C_kJ_per_mol": {"ωB97M-V": 138.3, "PBE0-D3(BJ)": 125.6, "r²SCAN-D4": 106.6, "LC-ωPBE-D3(BJ)": 138.6, "CCSD(T)": 140.3, "ωB97M-V in C-PCM": 138.4}, "range_over_the_methods_kJ_per_mol": 33.7, "that_range_as_percent_of_ωB97M-V's_barrier": 24, "by_ωB97M-V_it_runs": "from the separate reactants to saddle 1", "its_parts_by_ωB97M-V_kJ_per_mol": {"energy_in_a_vacuum": 297.2, "the_continuum": -225.0, "zero_point_energy": 7.3, "thermal_enthalpy": -5.6, "minus_T_times_entropy": 64.3}, "the_same_rise_by_the_structures'_B3LYP-D4_kJ_per_mol": 133.1}, "rates": [{"celsius": 25, "barrier_by_ωB97M-V_kJ_per_mol": 138.3, "log10_of_the_rate_per_second_with_1_mol_per_L_of_etchant": {"ωB97M-V": -11.4, "PBE0-D3(BJ)": -9.2, "r²SCAN-D4": -5.9, "LC-ωPBE-D3(BJ)": -11.5, "CCSD(T)": -11.8, "ωB97M-V in C-PCM": -11.4}, "log10_of_the_dilute_rate_constant_from_the_separate_reactants_by_ωB97M-V_L_per_mol_s": -11.4}, {"celsius": 80, "barrier_by_ωB97M-V_kJ_per_mol": 149.9, "log10_of_the_rate_per_second_with_1_mol_per_L_of_etchant": {"ωB97M-V": -9.3, "PBE0-D3(BJ)": -7.4, "r²SCAN-D4": -4.6, "LC-ωPBE-D3(BJ)": -9.3, "CCSD(T)": -9.6, "ωB97M-V in C-PCM": -9.3}}], "another_path": {"mechanism": "dissociative: the bond breaks before the new group binds", "points": ["the reactants' complex", {"point": "saddle 3", "what": "Between the two ends of its descents, H12 moves from O6 to O9 and H22 moves from O9 to B5.", "unstable_mode_per_cm": "469i", "that_mode_mostly_changes": ["O9–H22", "B5–H22"], "free_energy_at_25_C_kJ_per_mol": {"ωB97M-V": 161.5, "PBE0-D3(BJ)": 147.9, "r²SCAN-D4": 131.8, "LC-ωPBE-D3(BJ)": 160.6, "CCSD(T)": 164.9, "ωB97M-V in C-PCM": 163.1}, "energy_without_thermal_terms_by_ωB97M-V_kJ_per_mol": 90.8, "centre": "Si2", "centre's_charge": 1.61, "centre's_neighbours": [{"atoms": "Si2–B5", "group": "BH₃, which leaves", "length_ang": 2.017, "bond_order": 0.85, "charge": -0.69}, {"atoms": "Si2–O1", "group": "OH", "length_ang": 1.682, "bond_order": 0.69, "charge": -0.99, "hydrogen_bonds_accepted": 0, "angle_from_the_leaving_atom": 111}, {"atoms": "Si2–O3", "group": "OH", "length_ang": 1.697, "bond_order": 0.68, "charge": -0.94, "hydrogen_bonds_accepted": 0, "angle_from_the_leaving_atom": 104}, {"atoms": "Si2–O4", "group": "O", "length_ang": 1.613, "bond_order": 0.93, "charge": -1.11, "hydrogen_bonds_accepted": 2, "angle_from_the_leaving_atom": 118}], "other_changing_bonds": [{"atoms": "B5–H22", "length_ang": 1.561, "bond_order": 0.31}, {"atoms": "O6–H12", "length_ang": 1.493, "bond_order": 0.23}, {"atoms": "O9–H12", "length_ang": 1.045, "bond_order": 0.63}, {"atoms": "O9–H22", "length_ang": 1.496, "bond_order": 0.21}]}, {"point": "intermediate 2", "what": "an intermediate with the bond whole", "molecules": "BSiH₆O₃⁻ + OH⁻ + 3 H₂O", "free_energy_at_25_C_kJ_per_mol": {"ωB97M-V": 57.2, "PBE0-D3(BJ)": 59.3, "r²SCAN-D4": 40.3, "LC-ωPBE-D3(BJ)": 67.7, "CCSD(T)": 55.5, "ωB97M-V in C-PCM": 54.3}, "energy_without_thermal_terms_by_ωB97M-V_kJ_per_mol": -8.9, "centre": "Si2", "centre's_charge": 1.83, "centre's_neighbours": [{"atoms": "Si2–B5", "group": "BH₄, which leaves", "length_ang": 2.541, "bond_order": 0.19, "charge": -0.35}, {"atoms": "Si2–O1", "group": "OH", "length_ang": 1.63, "bond_order": 0.78, "charge": -0.95, "hydrogen_bonds_accepted": 0, "angle_from_the_leaving_atom": 120}, {"atoms": "Si2–O3", "group": "O", "length_ang": 1.563, "bond_order": 1.08, "charge": -1.09, "hydrogen_bonds_accepted": 2, "angle_from_the_leaving_atom": 100}, {"atoms": "Si2–O4", "group": "OH", "length_ang": 1.644, "bond_order": 0.74, "charge": -0.91, "hydrogen_bonds_accepted": 0, "angle_from_the_leaving_atom": 94}]}, {"point": "saddle 4", "what": "Between the two ends of its descents, Si2–B5 breaks, H10 moves from O1 to O7 and H17 moves from O7 to O8.", "unstable_mode_per_cm": "854i", "that_mode_mostly_changes": ["O8–H17", "O7–H17"], "free_energy_at_25_C_kJ_per_mol": {"ωB97M-V": 52.3, "PBE0-D3(BJ)": 51.6, "r²SCAN-D4": 30.3, "LC-ωPBE-D3(BJ)": 61.5, "CCSD(T)": 52.3, "ωB97M-V in C-PCM": 48.4}, "energy_without_thermal_terms_by_ωB97M-V_kJ_per_mol": -3.6, "note": "By ωB97M-V, with the thermal terms, it lies under a neighbouring minimum, and so is no barrier from that side.", "centre": "Si2", "centre's_charge": 1.83, "centre's_neighbours": [{"atoms": "Si2–B5", "group": "BH₄, which leaves", "length_ang": 2.587, "bond_order": 0.18, "charge": -0.35}, {"atoms": "Si2–O1", "group": "OH", "length_ang": 1.62, "bond_order": 0.81, "charge": -0.96, "hydrogen_bonds_accepted": 0, "angle_from_the_leaving_atom": 119}, {"atoms": "Si2–O3", "group": "O", "length_ang": 1.565, "bond_order": 1.07, "charge": -1.09, "hydrogen_bonds_accepted": 2, "angle_from_the_leaving_atom": 99}, {"atoms": "Si2–O4", "group": "OH", "length_ang": 1.646, "bond_order": 0.74, "charge": -0.91, "hydrogen_bonds_accepted": 0, "angle_from_the_leaving_atom": 93}], "other_changing_bonds": [{"atoms": "O1–H10", "length_ang": 1.034, "bond_order": 0.64}, {"atoms": "O7–H10", "length_ang": 1.518, "bond_order": 0.21}, {"atoms": "O7–H17", "length_ang": 1.197, "bond_order": 0.45}, {"atoms": "O8–H17", "length_ang": 1.23, "bond_order": 0.42}]}, "intermediate 1", "saddle 2", "the products' complex"], "barrier_at_25_C_kJ_per_mol": {"ωB97M-V": 161.5, "PBE0-D3(BJ)": 147.9, "r²SCAN-D4": 131.8, "LC-ωPBE-D3(BJ)": 160.6, "CCSD(T)": 164.9, "ωB97M-V in C-PCM": 163.1}}, "a_third_path": {"mechanism": "direct: no adduct of the new group was found to lie on the path", "points": ["the reactants' complex", "saddle 3", "intermediate 2", {"point": "saddle 5", "what": "Between the two ends of its descents, Si2–O9 forms and Si2–B5 breaks.", "unstable_mode_per_cm": "167i", "that_mode_mostly_changes": ["Si2–O9"], "free_energy_at_25_C_kJ_per_mol": {"ωB97M-V": 86.1, "PBE0-D3(BJ)": 91.7, "r²SCAN-D4": 68.0, "LC-ωPBE-D3(BJ)": 99.5, "CCSD(T)": 90.7, "ωB97M-V in C-PCM": 84.1}, "energy_without_thermal_terms_by_ωB97M-V_kJ_per_mol": 22.6, "centre": "Si2", "centre's_charge": 1.82, "centre's_neighbours": [{"atoms": "Si2–B5", "group": "BH₄, which leaves", "length_ang": 2.758, "bond_order": 0.14, "charge": -0.34}, {"atoms": "Si2–O1", "group": "O", "length_ang": 1.565, "bond_order": 1.08, "charge": -1.12, "hydrogen_bonds_accepted": 1, "angle_from_the_leaving_atom": 94}, {"atoms": "Si2–O3", "group": "OH", "length_ang": 1.638, "bond_order": 0.76, "charge": -0.94, "hydrogen_bonds_accepted": 0, "angle_from_the_leaving_atom": 87}, {"atoms": "Si2–O4", "group": "OH", "length_ang": 1.645, "bond_order": 0.75, "charge": -0.94, "hydrogen_bonds_accepted": 0, "angle_from_the_leaving_atom": 106}, {"atoms": "Si2–O9", "group": "OH", "length_ang": 2.668, "bond_order": 0.14, "charge": -0.93, "hydrogen_bonds_accepted": 2, "angle_from_the_leaving_atom": 170}]}, "the products' complex"], "barrier_at_25_C_kJ_per_mol": {"ωB97M-V": 161.5, "PBE0-D3(BJ)": 147.9, "r²SCAN-D4": 131.8, "LC-ωPBE-D3(BJ)": 160.6, "CCSD(T)": 164.9, "ωB97M-V in C-PCM": 163.1}}, "net_reaction": {"about": "That bond's reaction with the neutral reagent, between separate molecules in the continuum with no explicit water, each at 1 mol/L but for water, which is pure. Against eight measured equilibria, ωB97M-V's net reactions are 28 kJ/mol (109%) too favourable for the four in which HF replaces a borate's OH, and 6 (47%) off on average for the rest.", "smiles": "O + [BH3-][Si](O)(O)O >> O[Si](O)(O)O + [BH4-]", "free_energy_at_25_C_kJ_per_mol": {"ωB97M-V": -109.1, "PBE0-D3(BJ)": -98.5, "r²SCAN-D4": -112.5, "LC-ωPBE-D3(BJ)": -102.6, "CCSD(T)": -108.7, "ωB97M-V in C-PCM": -110.5}, "energy_without_thermal_terms_by_ωB97M-V_kJ_per_mol": -95.2}, "other_saddles_or_held_points": {"about": "These are the structures' own B3LYP-D4 energies, with no thermal terms, above the reactants' complex. None is on the paths above.", "list": [{"between": ["intermediate 1", "an intermediate with the bond broken and nothing in its place"], "is_a_saddle": true, "energy_kJ_per_mol": 50.8, "changing_bonds_ang": ["O–H 1.03", "O–H 1.22", "O–H 1.53", "O–H 1.21"]}]}, "starts_in_the_search": 7802, "doubts": ["With a charge of -2, the continuum's errors are likely to be much larger than usual."], "series": ["Si(OH)₃ bound to a dopant, in which what changes is the group that leaves", "Si(OH)₃–BH₃⁻ with each etchant"], "structures_ang": {"the separate cluster": ["B 0.591 -0.943 -1.262", "Si -0.087 0.085 0.281", "O 1.017 1.266 0.770", "O -0.433 -0.864 1.625", "O -1.554 0.910 0.102", "H 1.675 -1.460 -0.970", "H 0.741 -0.168 -2.215", "H -0.230 -1.818 -1.562", "H 0.731 1.865 1.477", "H -0.866 -0.428 2.375", "H -1.585 1.555 -0.620"], "the reactants' complex": ["O -0.123 -0.284 0.712", "Si -0.295 0.915 -0.373", "O 1.018 1.992 -0.186", "O 0.064 0.120 -1.861", "B -1.995 1.946 -0.416", "O 2.302 -1.098 1.180", "O 2.329 -1.481 -1.615", "O -0.575 -2.758 -0.086", "O -1.831 -0.215 2.701", "H 1.358 -0.743 1.046", "H 1.887 1.567 -0.118", "H 0.033 0.695 -2.640", "H -1.983 2.765 -1.349", "H -2.141 2.552 0.657", "H -2.943 1.161 -0.573", "H 2.824 -0.332 1.461", "H 1.534 -0.924 -1.786", "H 2.447 -1.401 -0.643", "H -0.420 -1.804 0.198", "H 0.143 -2.934 -0.711", "H -1.175 -0.226 1.931", "H -2.457 0.487 2.471"], "saddle 1": ["O 2.572 1.815 -0.110", "Si 1.331 0.685 -0.098", "O 2.053 -0.624 -0.868", "O 0.912 0.394 1.411", "B -0.190 1.594 -1.191", "O 0.599 -2.199 2.010", "O -1.635 0.517 1.977", "O -1.903 -1.927 0.580", "O -0.433 -1.226 -1.523", "H 3.031 1.921 -0.956", "H 1.321 -1.145 -1.281", "H 0.794 -1.239 1.808", "H -0.004 2.435 -0.316", "H 0.264 1.960 -2.268", "H -1.392 1.385 -1.215", "H -0.265 -2.326 1.568", "H -2.010 1.241 1.455", "H -0.645 0.521 1.752", "H -1.398 -1.690 -0.255", "H -1.942 -1.078 1.074", "H -0.176 0.135 -1.176", "H -0.884 -1.148 -2.378"], "intermediate 1": ["O 1.916 -1.110 0.169", "Si 0.482 -0.626 0.827", "O -0.037 0.781 0.311", "O 0.353 -1.056 2.336", "B -0.964 -2.058 -0.987", "O -1.314 0.420 3.806", "O -1.612 2.326 1.711", "O 2.492 -0.120 -2.332", "O 0.561 1.755 -2.009", "H 2.127 -0.783 -0.740", "H 0.293 1.373 -1.104", "H -0.688 -0.156 3.274", "H -0.330 -1.411 -1.803", "H -2.157 -1.781 -0.963", "H -0.728 -3.260 -1.029", "H -1.501 1.160 3.191", "H -1.108 3.134 1.886", "H -0.991 1.743 1.165", "H 2.217 -0.758 -3.008", "H 1.785 0.579 -2.336", "H -0.206 1.612 -2.584", "H -0.588 -1.763 0.219"], "saddle 2": ["O -0.154 1.035 1.348", "Si 0.284 -0.092 0.203", "O 1.273 -1.238 0.636", "O -0.553 -0.053 -1.139", "B 2.253 2.024 -0.250", "O -2.677 -1.535 -1.346", "O -1.581 -1.350 1.230", "O -0.743 2.344 -2.257", "O 0.289 -3.360 1.736", "H 0.573 1.655 1.527", "H 0.568 -3.376 2.664", "H -1.868 -0.925 -1.345", "H 2.336 2.173 0.970", "H 1.597 0.965 -0.490", "H 1.641 2.950 -0.781", "H -3.439 -0.949 -1.460", "H -1.128 -2.182 1.487", "H -2.127 -1.577 0.446", "H 0.046 2.783 -1.899", "H 3.353 1.827 -0.764", "H 0.751 -2.551 1.328", "H -0.696 1.431 -1.842"], "the products' complex": ["O 1.615 -1.696 -0.525", "Si 0.313 -1.848 0.490", "O 0.466 -3.439 0.946", "O 0.297 -0.797 1.681", "B -1.537 1.286 -1.707", "O -1.087 -1.815 -0.410", "O 1.835 1.306 1.524", "O -1.712 0.952 1.712", "O 1.783 0.983 -1.211", "H 1.758 -0.776 -0.853", "H -0.147 -3.751 1.626", "H 1.275 0.467 1.627", "H -2.215 2.014 -2.442", "H -0.646 0.740 -2.373", "H -1.029 1.960 -0.802", "H -1.399 -0.938 -0.712", "H 2.715 1.068 1.852", "H -2.271 0.416 -1.214", "H -0.978 0.270 1.731", "H -1.713 1.243 0.782", "H 1.828 1.233 -0.256", "H 0.848 1.121 -1.464"], "saddle 3": ["O -0.518 1.286 1.432", "Si -1.208 -0.131 0.844", "O -2.682 -0.199 1.683", "O -1.484 -0.010 -0.740", "B -0.215 -1.759 1.502", "O 1.582 1.933 -0.050", "O -0.412 2.197 -1.850", "O 0.123 -1.287 -2.287", "O 1.889 -0.573 -0.275", "H 0.300 1.590 0.931", "H -3.366 0.394 1.335", "H 1.822 0.466 -0.188", "H -0.311 -1.803 2.721", "H -0.527 -2.803 0.948", "H 1.078 -1.821 1.528", "H 2.331 2.447 0.283", "H -0.884 1.403 -1.467", "H 0.391 2.247 -1.269", "H 0.194 -0.753 -3.092", "H -0.557 -0.793 -1.696", "H 1.385 -0.811 -1.091", "H 1.069 -1.219 0.797"], "intermediate 2": ["O -1.632 0.638 -0.751", "Si -0.113 0.868 -1.296", "O 0.943 -0.272 -1.135", "O -0.380 1.543 -2.771", "B 1.251 2.836 -0.447", "O 1.691 -0.802 1.473", "O -2.085 -0.547 1.558", "O -0.412 -2.424 1.814", "O -0.064 -2.820 -0.809", "H -1.780 0.168 0.127", "H -0.218 -2.791 0.178", "H 1.491 -0.564 0.535", "H 1.837 2.645 0.604", "H 0.204 2.067 -0.258", "H 0.701 3.918 -0.565", "H 0.954 -1.438 1.701", "H -1.437 -1.355 1.708", "H -2.975 -0.928 1.542", "H -0.548 -3.061 2.529", "H 1.880 2.491 -1.430", "H 0.294 -1.919 -1.000", "H 0.400 1.747 -3.308"], "saddle 4": ["O -1.642 0.613 -0.714", "Si -0.143 0.839 -1.286", "O 0.929 -0.293 -1.162", "O -0.409 1.541 -2.751", "B 1.260 2.832 -0.420", "O 1.756 -0.804 1.411", "O -2.091 -0.553 1.512", "O -0.467 -2.325 1.829", "O -0.045 -2.835 -0.817", "H -1.803 0.127 0.185", "H -0.229 -2.792 0.154", "H 1.527 -0.574 0.476", "H 1.852 2.624 0.625", "H 0.226 2.037 -0.253", "H 0.694 3.909 -0.505", "H 1.003 -1.388 1.681", "H -1.324 -1.453 1.701", "H -2.973 -0.948 1.464", "H -0.687 -2.880 2.590", "H 1.889 2.521 -1.415", "H 0.304 -1.928 -1.012", "H 0.372 1.729 -3.292"], "saddle 5": ["O 1.150 0.450 -1.068", "Si -0.228 0.638 -0.351", "O -1.496 -0.369 -0.598", "O -0.352 1.514 1.037", "B -1.284 2.217 -2.351", "O 2.442 -1.820 -1.073", "O -1.632 -2.399 1.179", "O 1.409 0.580 2.870", "O 0.593 -1.250 1.346", "H 1.250 -1.630 0.742", "H -1.638 -1.108 0.050", "H 0.310 1.301 1.745", "H -0.516 3.125 -2.643", "H -2.446 2.572 -2.191", "H -1.168 1.228 -3.057", "H 1.926 -0.951 -1.101", "H 1.930 -2.431 -1.621", "H -0.927 1.936 -1.140", "H 2.321 0.816 2.643", "H 1.174 -0.242 2.275", "H -0.678 -1.997 1.329", "H -2.138 -2.180 1.976"]}, "run_times": ["search by a learned potential (OrbMol-v2) plus a model of solvation, 3 runs (11 to 22 atoms): 73 to 1,163 s each on 16 vCPUs (AMD EPYC).", "convergence of saddles, with the descents to their ends, by B3LYP-D4 in C-PCM water, in PySCF, 9 runs (22 atoms): 217 to 689 s each on 8 vCPUs (AMD EPYC).", "relaxation of the lowest candidates by B3LYP-D4 in C-PCM water, in PySCF, 4 runs (22 atoms): 287 to 336 s each on 8 vCPUs (AMD EPYC).", "vibrations by B3LYP-D4 in C-PCM water, in PySCF, 9 runs (22 atoms): 333 to 705 s each on 16 vCPUs (AMD EPYC, Intel Xeon).", "def2-TZVPD single points in PySCF, in four functionals in SMD water, and in ωB97M-V also in C-PCM and a vacuum, 16 runs (3 to 22 atoms): 18 to 635 s each on 4 vCPUs (AMD EPYC, Intel Xeon).", "relaxation of the lowest candidates by B3LYP-D4 in C-PCM water, in PySCF, 5 runs (3 to 11 atoms): 14 to 108 s each on 4 vCPUs (AMD EPYC).", "vibrations by B3LYP-D4 in C-PCM water, in PySCF, 5 runs (3 to 11 atoms): 7 to 183 s each on 4 vCPUs (AMD EPYC).", "search by a learned potential (OrbMol-v2) plus a model of solvation, 3 runs (3 to 9 atoms): 10 to 208 s each on 4 vCPUs (AMD EPYC)."]}